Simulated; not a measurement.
{"formula": "K2PbSnBr6", "space_group": "R3", "property": "Mössbauer parameters", "of": {"nucleus": "119Sn"}, "method": {"name": "r²SCAN+rVV10", "program": "dft", "known_error": "In our tests its isomer shifts missed 27 measured ones by 0.12 mm/s on average, and its splittings were typically a quarter off, and too large for tin(II)."}, "notes": ["The parameters are for atoms at rest. Velocities are for the γ ray of 23.87 keV. The splitting has the sign of eQVzz, for the excited level's tabulated quadrupole moment Q of −132 mb (Stone, IAEA, INDC(NDS)-0833, 2021).", "The isomer shift is against CaSnO₃ or SnO₂, from the density at the nucleus by a straight line that is fitted to the measured shifts of 27 sites. How well it ranks similar crystals hasn't been tested.", "Spin–orbit coupling is left out, which can move the gradients at and beside Pb and Sn. In our tests it moved some heavy elements' by next to nothing, and Bi's in Bi₂Se₃ by over half.", "The remaining notes are on the crystal's structure and ground state.", "Without spin–orbit coupling, the gap in r²SCAN+rVV10 of a halide of Tl or Pb is typically about 10% too narrow.", "With spin–orbit coupling a gap in r²SCAN+rVV10 is usually too narrow, so it needn't be nearer the real one than the gap without."], "structure": {"cell": {"a": 8.012, "c": 19.781}, "sites": [["K", "3a", 0, 0, 0], ["K", "3a", 0, 0, 0.4992], ["Pb", "3a", 0, 0, 0.2146], ["Sn", "3a", 0, 0, 0.7137], ["Br", "9b", 0.065, 0.3518, 0.7884], ["Br", "9b", 0.069, 0.7107, 0.29]], "relaxed_in": "r²SCAN+rVV10", "starting_structure": "a calculated one from the Alexandria database"}, "values": {"sites": {"Sn": {"isomer_shift_mm_per_s": 4.16, "quadrupole_splitting_mm_per_s": -0.01, "Vzz_1e21_V_per_m2": 0.145, "asymmetry": 0, "Vzz_axis": "along c"}}}, "ground_state": {"method": "r²SCAN+rVV10", "program": "dft", "energy_above_hull_meV_per_atom": 41, "magnetic_order": "none"}, "notes_on_the_results": {"notes": ["By Löwdin's projections, Sn's valence shell holds 1.93 s and 1.45 p electrons, of which the p orbital along the axis of Vzz holds 0.48 electrons, and the two across it 0.49 each on average. These counts move charge from anions to cations, so they compare only between sites with like neighbours, and to about 0.03 electron. In our tests an imbalance of under 0.2 electron followed the gradient poorly. In a few test crystals an s electron was worth about +3.6 mm/s of shift, and a p electron −0.4."]}, "run_times": {"this_property": ["r²SCAN+rVV10 single point with electric field gradients (10 atoms, 5×5×5 k-mesh): 51 s on 4 vCPUs (Intel Xeon).", "r²SCAN+rVV10 single point (10 atoms, 5×5×5 k-mesh): 53 s on 4 vCPUs (Intel Xeon).", "Together these used 6.9 vCPU-minutes."]}}